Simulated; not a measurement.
{"formula": "Mg3Ag3In2", "space_group": "Pmmn", "property": "electric field gradients and quadrupole couplings", "method": {"name": "r²SCAN", "program": "dft", "known_error": "In our tests on 74 crystals, 83 quadrupole couplings of various elements lay typically 10% from the measured ones, and within 25% four times in five, though small ones can be far off."}, "notes": ["The gradients are for atoms at rest. Vzz is the tensor's principal value of largest size. A coupling is the size of eQVzz/h, for the isotope's tabulated quadrupole moment Q (Stone, IAEA, INDC(NDS)-0833, 2021). A site's number counts its element's sites in the structure's order.", "Spin–orbit coupling is left out, which can move the gradients at and beside In. In our tests it moved some heavy elements' by next to nothing, and Bi's in Bi₂Se₃ by over half."], "caution": "Some of these results are doubtful; see the notes after them.", "structure": {"origin_choice": 2, "cell": {"a": 4.88, "b": 12.278, "c": 5.195}, "sites": [["Mg", "2a", 0.25, 0.25, 0.1613], ["Mg", "4e", 0.25, 0.6197, 0.6755], ["Ag", "2b", 0.25, 0.75, 0.147], ["Ag", "4e", 0.25, 0.0016, 0.1655], ["In", "4e", 0.25, 0.1231, 0.6709]], "relaxed_in": "r²SCAN", "starting_structure": "a calculated one from the Alexandria database"}, "values": {"sites": {"Mg1": {"Vzz_1e21_V_per_m2": -0.38, "asymmetry": 0.09, "isotope": "25Mg", "quadrupole_coupling_size_MHz": 1.84, "highest_NQR_line_MHz": 0.551}, "Mg2": {"Vzz_1e21_V_per_m2": -0.32, "asymmetry": 0.08, "isotope": "25Mg", "quadrupole_coupling_size_MHz": 1.52, "highest_NQR_line_MHz": 0.455}, "Ag1": {"Vzz_1e21_V_per_m2": -1.91, "asymmetry": 0.66}, "Ag2": {"Vzz_1e21_V_per_m2": 0.97, "asymmetry": 0.27}, "In": {"Vzz_1e21_V_per_m2": -3.26, "asymmetry": 0.6, "Vzz_axis": "at 15° to its shortest bond (to Ag)", "isotope": "115In", "quadrupole_coupling_size_MHz": 60.8, "highest_NQR_line_MHz": 9.84}}}, "ground_state": {"method": "r²SCAN", "program": "dft", "energy_above_hull_meV_per_atom": 37, "magnetic_order": "none"}, "notes_on_the_results": {"notes": ["By Löwdin's projections, In's p orbital along the axis of Vzz holds 1.16 electrons, and the two across it 1.03 each on average. These counts move charge from anions to cations, so they compare only between sites with like neighbours, and to about 0.03 electron. In our tests an imbalance of under 0.2 electron followed the gradient poorly.", "At Mg1, Mg2, Ag1 and Ag2, a coarser mesh of k-points may change the gradient by up to a quarter, or by 0.04 × 10²¹ V/m² where it is small."]}, "run_times": {"this_property": ["r²SCAN single point with electric field gradients, 2 runs (16 atoms): 13 s (288 k-points) and 33 s (648 k-points) on 16 vCPUs (Intel Xeon).", "r²SCAN single point (16 atoms, 288 k-points): 37 s on 16 vCPUs (Intel Xeon).", "Together these used 22 vCPU-minutes."]}}